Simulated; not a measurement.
{"formula": "MgZnSnO4", "space_group": "Imma", "property": "band gap under pressure", "method": {"name": "r²SCAN, from cells of slightly less and more volume with the shape and atoms relaxed, at 0 K", "program": "dft", "known_error": "In our tests of r²SCAN on nine mostly stiff crystals without moments, the gap's dE/d ln V was on average 1.0 eV from the measured one and its dE/dP 7 meV per GPa, though a soft crystal's error per GPa can be many times that."}, "notes": ["The slopes leave out spin–orbit coupling, which can change them.", "The remaining notes are on the crystal's structure and ground state.", "The gap in r²SCAN is typically 20 to 30% too narrow, by our tests."], "structure": {"cell": {"a": 6.007, "b": 6.22, "c": 8.587}, "sites": [["Mg", "4c", 0.25, 0.25, 0.25], ["Zn", "4e", 0, 0.25, 0.6409], ["Sn", "4a", 0, 0, 0], ["O", "8h", 0, 0.0193, 0.2363], ["O", "8i", 0.2337, 0.25, 0.0043]], "relaxed_in": "r²SCAN", "starting_structure": "a calculated one from the Alexandria database"}, "values": {"gap_slope_with_pressure_meV_per_GPa": 32.9, "gap_slope_with_log_volume_eV": -5.07, "least_direct_gap_slope_with_log_volume_eV": -4.94, "hydrostatic_bulk_modulus_GPa": 154}, "ground_state": {"method": "r²SCAN", "program": "dft", "energy_above_hull_meV_per_atom": 0, "band_gap_eV": 2.81, "band_gap_with_spin_orbit_eV": 2.81, "magnetic_order": "none"}, "notes_on_the_results": {"notes": ["With 2% less and more volume (steps of 0.02 in ln V), and the shape and atoms relaxed, the pressure changes by +3.22 and −2.94 GPa, which is a bulk modulus of 154 GPa. Each 1% of volume changes a by 0.40%, b by 0.25% and c by 0.35%.", "The r²SCAN gap changes by +103 meV when squeezed and by −100 meV when stretched, so dE/d ln V is −5.07 eV and dE/dP is 32.9 meV per GPa.", "The least direct gap changes by +100 meV when squeezed and by −98 meV when stretched, so its dE/d ln V is −4.94 eV and its dE/dP is 32.0 meV per GPa."]}, "run_times": {"this_property": ["r²SCAN relaxation in a fixed cell, 6 runs (14 atoms, 6×6×6 k-mesh): from 9 s (1 step) to 13 s (5 steps) on 16 vCPUs (AMD EPYC), summing to 62 s.", "r²SCAN single point with band energies, 3 runs (14 atoms, 4×4×4 k-mesh, bands at 57 k-points): 10 to 18 s each on 4 vCPUs (AMD EPYC), summing to 46 s.", "Together these used 20 vCPU-minutes."]}}